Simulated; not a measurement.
{"material": "AlN with Mg on 8.33% of the cation sites and Si on 8.33% of the cation sites, as a (0001) film at -2% biaxial strain", "series": ["AlN with 4 Mg on cation sites and 4 X on cation sites, in a cell of 48 formula units, as a film at -2% strain: the element X changes", "AlN with 4 Mg on cation sites and 4 Si on cation sites, in a cell of 48 formula units, as a film: the strain changes", "AlN with 4 X on cation sites and 4 Si on cation sites, in a cell of 48 formula units, as a film at -2% strain: the element X changes", "AlN with n Mg on cation sites and n Si on cation sites, in a cell of 48 formula units, as a film at -2% strain: the number n changes"], "method": "Plane-wave PAW DFT in our DFT code, with static nuclei, in a neutral periodic cell of 48 formula units, Al40Mg4Si4N48. Structures were searched with the learned potential PET-MAD, which also proposed the steps, and relaxed on r²SCAN+rVV10's forces at the k-point (¼, ¼, ¼). Values in r²SCAN, PBEsol and LDA are each relaxed again in that functional, on its own lattice, and HSE06's are single points on the r²SCAN+rVV10 structures. Energies, gaps and charges are taken on four k-points that include Γ, after a search for lower electronic states, which also tries spin in the main method, and in the others if the gap is narrow. A gap is between the last filled and the first empty level there, a defect's included. The smooth cutoff is centred at 570 eV, or 510 eV in HSE06. The film is a bulk cell with no surfaces, whose plane is held at this strain from the same composition's stress-free wurtzite phase (positive is tensile). Its height is free. The cations are in one fixed quasi-random arrangement. Coordinations are Hoppe's effective ones, with their weighted bond lengths. The layered structure is the wurtzite's own cell, relaxed with each column's mean buckling held at zero, so it needn't be a minimum. Two cells' levels are lined up by the mean electrostatic potential at their N atoms. There is no vibrational, surface or interface energy.", "known_errors": ["The checks against measurements give mean differences, for r²SCAN+rVV10 unless another method is named. Our marks were set beforehand. A value's is in brackets, and changes between compositions or stresses have to be within 50% of their size, with 80% going the right way.", "The lattice constant a, against AlScN and GaScN films: 0.8% off on 13 values (mark 1%); the changes are 31% off; 9 of 9 go the right way. This met our marks.", "The ratio c/a, against AlScN, AlBN, GaScN and ZnMgO films: 0.9% off on 20 values (mark 1.5%); the changes are 33% off; 12 of 12 go the right way. This met our marks.", "The HSE06 gap, against AlScN, AlBN, AlYN and ZnMgO films: 12% off on 13 values (mark 10%); the changes are 39% off; 7 of 8 go the right way. This missed our marks.", "The dopant's share past which rock salt is lower than wurtzite, against where it first appears in films: 33% off on 4 values (mark 25%). This missed our marks. It's 49% against 35 to 40% in AlScN, 37% against 58% in ZnMgO, and 19% against 30% in AlCrN.", "Other dopants weren't checked, nor the effects of vacancies or strain.", "VASP's r²SCAN+rVV10 differs by 1% on 7 energies (of 339 meV per formula unit on average).", "In undoped crystals, on 33 energies (of 350 meV per formula unit on average), the differences from the RPA are 3% for r²SCAN+rVV10, 5% for r²SCAN, 9% for PBEsol, 6% for LDA and 4% for HSE06.", "A doped cell's stress-free phases are searched twice, the second time harder. So a lower form may remain.", "Another quasi-random arrangement of the dopants changed 36 energies between phases by 5% on average, and 27 meV per formula unit at most."], "energy_over_the_wurtzite_phase_meV_per_formula_unit": {"layered hexagonal (held flat)": {"r²SCAN+rVV10": 581.5, "r²SCAN": 583.1, "PBEsol": 541.2, "LDA": 553.9, "HSE06": 577.1, "methods_agree_on_the_sign": "yes"}}, "lowest_of_these": {"r²SCAN+rVV10": "wurtzite", "r²SCAN": "wurtzite", "PBEsol": "wurtzite", "LDA": "wurtzite", "HSE06": "wurtzite"}, "changes": {"from": "AlN with Mg on 8.33% of the cation sites and Si on 8.33% of the cation sites, as a (0001) film at 0% biaxial strain", "the layered hexagonal (held flat) phase's energy over the wurtzite phase's, in meV per formula unit": {"r²SCAN+rVV10": 160.9, "r²SCAN": 156.6, "PBEsol": 158.8, "LDA": 166.2, "HSE06": 159.4, "methods_agree_on_the_sign": "yes"}, "the wurtzite phase's gap, in eV": {"r²SCAN+rVV10": 0.23, "r²SCAN": 0.22, "PBEsol": 0.2, "LDA": 0.18, "HSE06": 0.24, "methods_agree_on_the_sign": "yes"}, "the wurtzite phase's last filled and first empty levels, in eV": {"HSE06": [-0.07, 0.17]}}, "phases": {"wurtzite": {"search": "PET-MAD relaxed 17 starts, of which 17 kept this phase, and r²SCAN+rVV10 refined 1.", "r²SCAN+rVV10": {"a_A": 3.047, "c_A": 5.039, "c_over_a": 1.654, "mean_u": 0.3762, "least_and_most_buckling_of_a_column_A": [0.53, 0.7], "volume_per_cation_site_A3": 20.26, "by_element": {"Al": {"coordination": 3.9, "bond_A": 1.867, "bader_charge_e": 2.5}, "Mg": {"coordination": 4.0, "bond_A": 2.0, "bader_charge_e": 1.69}, "Si": {"coordination": 4.0, "bond_A": 1.765, "bader_charge_e": 3.16}, "N": {"coordination": 3.8, "bond_A": 1.862, "bader_charge_e": -2.49}}, "mean_stress_in_the_plane_GPa": -10.1}, "r²SCAN": {"a_A": 3.05, "c_A": 5.045}, "PBEsol": {"a_A": 3.056, "c_A": 5.053}, "LDA": {"a_A": 3.032, "c_A": 5.013}, "gap_eV": {"r²SCAN+rVV10": 4.41, "r²SCAN": 4.41, "PBEsol": 3.67, "LDA": 3.9, "HSE06": 5.2}}, "layered hexagonal (held flat)": {"r²SCAN+rVV10": {"a_A": 3.047, "c_A": 4.559, "c_over_a": 1.496, "mean_u": 0.5, "least_and_most_buckling_of_a_column_A": [0.0, 0.0], "volume_per_cation_site_A3": 18.33, "by_element": {"Al": {"coordination": 3.3, "bond_A": 1.779, "bader_charge_e": 2.52}, "Mg": {"coordination": 3.5, "bond_A": 1.893, "bader_charge_e": 1.69}, "Si": {"coordination": 3.2, "bond_A": 1.688, "bader_charge_e": 3.19}, "N": {"coordination": 3.3, "bond_A": 1.777, "bader_charge_e": -2.51}}, "mean_stress_in_the_plane_GPa": -47.3}, "r²SCAN": {"a_A": 3.05, "c_A": 4.589}, "PBEsol": {"a_A": 3.056, "c_A": 4.543}, "LDA": {"a_A": 3.032, "c_A": 4.487}, "gap_eV": {"r²SCAN+rVV10": 3.96, "r²SCAN": 3.94, "PBEsol": 3.28, "LDA": 3.54, "HSE06": 4.67}, "last_filled_and_first_empty_levels'_shifts_from_the_wurtzite_phase_eV": {"HSE06": [1.19, 0.66]}}}, "r²SCAN+rVV10_structure_of_the_wurtzite_phase": {"cell_A": [[9.141, 0.0, 0.0], [0.0, 10.555, 0.0], [0.0, 0.0, 10.077]], "fractional_positions": {"Al": "0.9989 0.9991 0.9984; 0.1676 0.2492 0.9975; 0.0010 0.1666 0.2497; 0.1651 0.4140 0.2513; 0.0017 0.9995 0.5008; 0.1690 0.2490 0.5018; 0.9992 0.1672 0.7500; 0.1679 0.4162 0.7460; 0.0009 0.4990 0.9966; 0.1690 0.7498 0.9985; 0.9986 0.6656 0.2532; 0.1674 0.9180 0.2511; 0.0002 0.5013 0.5033; 0.1615 0.7519 0.5021; 0.0003 0.6679 0.7503; 0.1651 0.9170 0.7520; 0.3347 0.9980 0.9958; 0.5011 0.2515 0.9994; 0.3336 0.1661 0.2490; 0.4985 0.4159 0.2493; 0.4963 0.2488 0.5021; 0.3350 0.1639 0.7510; 0.3324 0.5009 0.0014; 0.4989 0.7472 0.9956; 0.5023 0.9194 0.2523; 0.5030 0.7515 0.4997; 0.5002 0.9153 0.7510; 0.8318 0.2524 0.9961; 0.6642 0.1668 0.2524; 0.6648 0.9997 0.5013; 0.8331 0.2477 0.5007; 0.6651 0.1675 0.7490; 0.8331 0.4176 0.7491; 0.6676 0.5005 0.9968; 0.8331 0.7507 0.9959; 0.8310 0.9197 0.2545; 0.6664 0.5005 0.5005; 0.8348 0.7522 0.5024; 0.6686 0.6677 0.7474; 0.8349 0.9171 0.7497", "Mg": "0.3328 0.0004 0.5027; 0.4996 0.4170 0.7501; 0.3336 0.6682 0.7489; 0.6674 0.0012 0.9971", "Si": "0.3330 0.6631 0.2514; 0.3310 0.4978 0.4989; 0.8354 0.4167 0.2518; 0.6692 0.6658 0.2537", "N": "0.9982 0.9992 0.1877; 0.1658 0.2515 0.1859; 0.0006 0.1688 0.4364; 0.1714 0.4219 0.4379; 0.9999 0.0030 0.6877; 0.1661 0.2492 0.6889; 0.9989 0.1679 0.9396; 0.1680 0.4171 0.9374; 0.9914 0.4956 0.1919; 0.1759 0.7424 0.1941; 0.9974 0.6639 0.4370; 0.1568 0.9104 0.4319; 0.0000 0.4995 0.6884; 0.1557 0.7552 0.6840; 0.0012 0.6650 0.9428; 0.1650 0.9156 0.9426; 0.3344 0.9978 0.1869; 0.5007 0.2523 0.1892; 0.3319 0.1781 0.4309; 0.4921 0.4240 0.4381; 0.3318 0.9979 0.7022; 0.4987 0.2407 0.6835; 0.3341 0.1677 0.9409; 0.4990 0.4204 0.9552; 0.3303 0.5071 0.1951; 0.5016 0.7354 0.1969; 0.3328 0.6575 0.4298; 0.5084 0.9100 0.4332; 0.3229 0.4965 0.6654; 0.5117 0.7526 0.6802; 0.3323 0.6642 0.9505; 0.4924 0.9080 0.9374; 0.6679 0.0018 0.1980; 0.8320 0.2621 0.1913; 0.6660 0.1699 0.4385; 0.8340 0.4164 0.4268; 0.6685 0.0004 0.6893; 0.8343 0.2524 0.6860; 0.6671 0.1793 0.9338; 0.8346 0.4194 0.9383; 0.6771 0.5045 0.1973; 0.8233 0.7453 0.1920; 0.6692 0.6647 0.4264; 0.8338 0.9170 0.4405; 0.6782 0.5054 0.6807; 0.8347 0.7500 0.6874; 0.6676 0.6655 0.9387; 0.8440 0.9106 0.9339"}}, "run_times": ["one phase's search with PET-MAD, and its r²SCAN+rVV10 relaxations in our DFT code, 2 runs (96 atoms): 131 to 219 s each on 8 vCPUs (AMD EPYC).", "one phase's r²SCAN+rVV10 relaxations in our DFT code as a clamped film, with starts and steps from PET-MAD (96 atoms): 204 s on 8 vCPUs (Intel Xeon).", "one route's r²SCAN+rVV10 relaxations and elastic bands in our DFT code, with starts and steps from PET-MAD (96 atoms): 591 s on 8 vCPUs (AMD EPYC 9755).", "r²SCAN+rVV10 single points in our DFT code, with a search for lower electronic states and Bader charges (96 atoms): 334 s on 8 vCPUs (AMD EPYC 9755).", "the phases, bands and saddle relaxed again in r²SCAN, in our DFT code, with steps from PET-MAD (96 atoms): 506 s on 8 vCPUs (AMD EPYC 9755).", "r²SCAN single points in our DFT code, with a search for lower electronic states (96 atoms): 78 s on 8 vCPUs (AMD EPYC 9755).", "the phases, bands and saddle relaxed again in PBEsol, in our DFT code, with steps from PET-MAD (96 atoms): 271 s on 8 vCPUs (AMD EPYC 9755).", "PBEsol single points in our DFT code, with a search for lower electronic states (96 atoms): 59 s on 8 vCPUs (AMD EPYC 9755).", "the phases, bands and saddle relaxed again in LDA, in our DFT code, with steps from PET-MAD (96 atoms): 335 s on 8 vCPUs (AMD EPYC 9755).", "LDA single points in our DFT code, with a search for lower electronic states (96 atoms): 36 s on 8 vCPUs (AMD EPYC 9755).", "HSE06 single points in our DFT code, with a search for lower electronic states (96 atoms): 23 s on one H100."]}